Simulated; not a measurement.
{"step": "Al(CH3)2Cl2* + Cu* → Al(CH3)Cl2* + Cu(CH3)*", "face": "θ-CuAl₂(001)", "about": "Part of a network of reactions for the thermal atomic layer deposition of CuAl2 on itself. The slab was cut from the crystal at rev-vdW-DF2's lattice (a = 6.044, c = 4.870 Å), and is 7.1 Å thick, with its lowest 55% of atoms held and Al outermost. In rev-vdW-DF2 it had the lowest surface energy of 29 endings of 9 low-index faces that aren't polar, each in its smallest cell, at chemical potentials midway between those of the film's equilibria with its two neighbouring solids. In rev-vdW-DF2's tests of this slab with Cl, CO and an adatom, a finer k-mesh than the energies' moved an energy of adsorption by up to 0.07 eV (5.8%), a wider cell (where the site was the same) by 0.02 eV (1.8%), and more held layers by 0.10 eV (8.0%), where the percentages are of those energies' mean size. The film is taken to be this form of the crystal, though it may grow in another, or be amorphous.", "method": "Plane-wave PAW DFT in our DFT code. rev-vdW-DF2 made the structures and vibrations, from starts that learned potentials proposed, and r²SCAN+rVV10, optB88-vdW and RPBE are single points on those structures. optB88-vdW is close kin to rev-vdW-DF2, so their agreement shows little, and RPBE has no dispersion, so it binds large fragments too weakly. A star marks what is adsorbed. Each fragment is alone in its cell on a clean face, where a film that grows is crowded and rough. Energies are electronic, with no zero-point energy unless they say so. The slab is Al64Cu24, with its lowest 48 atoms held, in a cell of 1.46 nm² by 27.5 Å, with a dipole correction. Its k-mesh is 3×3 for structures and 3×3 for energies, which are extrapolated from a Gaussian smearing of 0.2 eV. Each energy had a search for lower electronic states. rev-vdW-DF2's also tested for a magnet, and the other methods have spin only where it found one. Wavenumbers are with the slab held still, so by the reduced mass the stretch of a bond to one of its atoms is too low, by up to about half where that atom is much the lighter. Reactants and products are each at their lowest found, and apart, from runs that aren't among those timed here. Atoms count as bonded within 1.22 times the sum of their covalent radii plus 0.1 Å, and hollows of different stacking aren't told apart.", "search": "The learned potential PET-MAD began 18 scans and 40 guesses with the bonds half made, and refined the lowest, which it also tried at 24 other places. Another learned potential climbed from 32 copies of the lowest tops. DFT tried 1 of the lowest paths, and a lower one may exist. Moves between sites and conformers are taken to be faster than the step. One calculator jumped between all these structures, which is the likely cause of any warning on its trajectory's energy.", "known_errors": ["Against 15 barriers of small molecules on Ru, Rh, Ir and NiAl, derived from measurements (three are those of functionals that match molecular beams, one of them RPBE), the mean absolute error was 0.41 eV (46% of the mean size) in rev-vdW-DF2, 0.50 (55%) in r²SCAN+rVV10, 0.35 (39%) in optB88-vdW and 0.16 (18%) in RPBE. On average rev-vdW-DF2 put the 7 from the gas 0.56 eV (77%) too low, the 5 splittings on the surface 0.29 eV (31%) too low and the 3 recombinations 0.28 eV (22%) too high. In rev-vdW-DF2, 29 differences between them of over 0.2 eV (0.87 on average) were 58% off, and 86% had the right sign. So rev-vdW-DF2 missed our pass mark (0.2 eV and 25%, with differences under 50% off and 85% right in sign). RPBE met it. Trends between faces are barely tested. No measured case had a halogen, a precursor or a large ligand, or was on Mo or a silicide.", "In all 26 whole reactions that were checked against tabulated enthalpies (of metal halides, carbonyls and RuO₄), all four methods put the way from the gaseous precursor to the film too far uphill, by a mean 1.6 to 1.9 eV a molecule (47% to 57% of the mean size). Their spread doesn't show this error, and how it's shared among the steps is unknown.", "A random 162 steps were searched again on PET-MAD alone, about three times as hard and from another seed. In rev-vdW-DF2 its top was over 0.1 eV lower (about 14% of a typical barrier) in 24, and that much higher in 11. Only 10 of the lower ones were converged saddles that lead to the products, and those were at most 0.5 eV lower.", "As a test of the program alone, VASP made r²SCAN+rVV10 single points on the same structures for 1099 steps of smaller fragments without spin. Its barriers differed from our DFT code's by a mean 0.004 eV (0.6% of their mean size), and by at most 0.03."], "outcome": "The top is a saddle that was converged on DFT's forces, with a negative curvature along its mode. DFT relaxations from its two sides gave the structures before and after it. Those could stop at 0.05 eV/Å, so either may be a shelf and no true minimum.", "top_above_the_reactants_eV": {"rev-vdW-DF2": 1.0, "r²SCAN+rVV10": 1.26, "optB88-vdW": 1.02, "RPBE": 0.84, "range": "0.42 eV, 41% of their mean size (0.26 eV without RPBE)"}, "reaction_energy_eV": {"rev-vdW-DF2": -0.03, "r²SCAN+rVV10": 0.18, "optB88-vdW": 0.01, "RPBE": -0.34, "range": "0.52 eV, 371% of their mean size (0.21 eV without RPBE)", "signs": "differ, but only by RPBE's"}, "rates": {"about": "By transition-state theory, at kT/h over the highest in free energy of the top and the two sides, with no tunnelling, diffusion or count of equivalent paths. Where two fragments meet, a constant is per site, and is to be multiplied by both coverages. The adsorbate's atoms vibrate harmonically on a rigid slab, with imaginary modes and those under 50 cm⁻¹ raised to that, which understates the entropy of what is loosely bound.", "°C": [200, 300, 400], "forward": {"rev-vdW-DF2_zero_point_change_to_the_top_eV": -0.04, "rev-vdW-DF2_prefactor_over_the_top_at_300_°C_per_s": "5.4e+12", "log10_rate_constant_per_s": {"rev-vdW-DF2": [2.5, 4.3, 5.6], "r²SCAN+rVV10": [-0.3, 2.0, 3.6], "optB88-vdW": [2.3, 4.1, 5.4], "RPBE": [4.2, 5.7, 6.8], "range": [4.5, 3.7, 3.2], "range_without_RPBE": [2.8, 2.3, 2.0]}}, "backward": {"rev-vdW-DF2_zero_point_change_to_the_top_eV": -0.02, "rev-vdW-DF2_prefactor_over_the_top_at_300_°C_per_s": "1.0e+12", "log10_rate_constant_per_s": {"rev-vdW-DF2": [1.2, 3.1, 4.4], "r²SCAN+rVV10": [0.7, 2.7, 4.0], "optB88-vdW": [1.5, 3.3, 4.6], "RPBE": [-0.4, 1.8, 3.3], "range": [1.9, 1.5, 1.3], "range_without_RPBE": [0.8, 0.6, 0.6]}}}, "in_rev-vdW-DF2": {"apart": {"Al(CH3)2Cl2*": "Al to 2 Al; Cl to 1 Al (×2)", "Cu*": "Cu to 4 Al and 2 Cu", "Al(CH3)Cl2*": "Al to 1 Al; Cl to 1 Al (×2)", "Cu(CH3)*": "Cu to 4 Al and 1 Cu"}, "along_the_path": {"before": {"eV_against_the_top_on_the_structures_mesh": -0.64, "parting_Al1–C6_Å": 1.99, "forming_C6–Cu12_Å": 3.75, "bonded": "Al to 2 Al; Cl to 1 Al (×2); Cu to 3 Al"}, "top": {"eV_against_the_top_on_the_structures_mesh": 0.0, "parting_Al1–C6_Å": 2.66, "forming_C6–Cu12_Å": 2.0, "bonded": "Al to 2 Al; Cl to 1 Al (×2); Cu to 3 Al"}, "after": {"eV_against_the_top_on_the_structures_mesh": -0.92, "parting_Al1–C6_Å": 6.36, "forming_C6–Cu12_Å": 2.16, "bonded": "Al to 2 Al; C to 1 Al; Cl to 1 Al (×2); Cu to 4 Al"}}, "at_the_top": {"bonds_to_the_slab_Å": {"Al1–Al(s)": [2.71, 3.0], "Cl10–Al(s)": [2.28], "Cl11–Al(s)": [2.28], "Cu12–Al(s)": [2.44, 2.44, 2.58]}, "own_bonds_Å": {"Al1–C2": 1.97, "Al1–Cl10": 2.53, "Al1–Cl11": 2.54, "C6–Cu12": 2.0}, "bader_charge_e": -2.01, "bader_charges_e": {"Al1": 1.54, "C2": -0.68, "C6": -0.39, "Cl10": -0.87, "Cl11": -0.87, "Cu12": -0.69}, "work_function_eV": {"clean": 4.06, "with_it": 4.41}, "largest_move_of_a_slab_atom_Å": 0.77, "wavenumbers_cm-1": "68i 35 51 58 64 75 93 111 117 133 148 153 153 175 197 216 253 264 449 561 616 647 699 714 923 1172 1352 1392 1397 1398 2866 2935 2969 3009 3015 3037", "structure_Å": "Al1 0.00 0.00 2.50; C2 0.65 -0.62 4.24; H3 1.02 0.22 4.85; H4 -0.13 -1.15 4.80; H5 1.50 -1.31 4.10; C6 -1.83 1.83 3.14; H7 -1.91 1.91 4.24; H8 -2.14 0.82 2.82; H9 -0.81 2.13 2.82; Cl10 -1.70 -1.87 2.43; Cl11 1.88 1.71 2.43; Cu12 -2.94 2.97 1.94; Al(s) 1.26 -1.25 0.08; Al(s) -0.75 0.76 0.01; Al(s) -1.87 -2.30 0.20; Al(s) 2.31 1.88 0.20; Al(s) -4.46 4.48 0.50; Al(s) -3.77 1.78 -0.02; Al(s) -1.73 3.83 0.01"}}, "doubts": ["Some of these results are doubtful; see the notes after them."], "notes_on_the_results": {"doubts": ["Cu* moves distant atoms of the slab by up to 0.63 Å, so its energy may include a change of the face itself.", "The top moves distant atoms of the slab by up to 0.47 Å, so its energy may include a change of the face itself."]}, "run_times": ["a search for a fragment's poses with the learned potential PET-MAD (99 atoms): 632 s on 16 vCPUs (AMD EPYC).", "a search for a step's saddles with the learned potential PET-MAD (100 atoms): 1,558 s on 16 vCPUs (AMD EPYC).", "rev-vdW-DF2 search for a saddle and its ends in our DFT code, with the learned potential PET-MAD choosing the steps (100 atoms): 1,888 s on 16 vCPUs (AMD EPYC).", "rev-vdW-DF2 relaxation of a slab in our DFT code (88 atoms): 45 s on 16 vCPUs (AMD EPYC).", "rev-vdW-DF2 single point on a slab in our DFT code, with a search for lower electronic states, 3 runs (88 to 100 atoms): 40 to 407 s each on 16 vCPUs (AMD EPYC).", "r²SCAN+rVV10 single point on a slab in our DFT code, with a search for lower electronic states, 2 runs (88 to 100 atoms): 124 to 226 s each on 16 vCPUs (AMD EPYC).", "optB88-vdW single point on a slab in our DFT code, with a search for lower electronic states, 2 runs (88 to 100 atoms): 56 to 92 s each on 16 vCPUs (AMD EPYC).", "RPBE single point on a slab in our DFT code, with a search for lower electronic states, 2 runs (88 to 100 atoms): 32 to 66 s each on 16 vCPUs (AMD EPYC).", "searches for saddles and their ends with a learned potential, and not DFT (100 atoms): 28 s on one shared H100.", "rev-vdW-DF2 force constants of an adsorbate by finite differences in our DFT code, 2 runs (100 atoms): 1,310 to 1,967 s each on 16 vCPUs (AMD EPYC)."]}